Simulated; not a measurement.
{"formula": "CaZrFe2Si2C", "space_group": "Cm", "property": "orbital make-up of the electronic states", "method": {"name": "r²SCAN, with Löwdin's projections of the states", "program": "our DFT code", "known_error": "In our tests on 61 crystals, our DFT code and VASP agreed within 0.05 eV on a centre and 1 point on a share nine times in ten, but another choice of orbitals often changes a share by 10 to 60% of itself, and typically moves a centre by 0.1 eV, or by 0.3 for an early metal's d and 0.7 for a metal's p."}, "notes": ["Our DFT code projects the states on free atoms' orbitals, made orthogonal by Löwdin's method, and our own script averages over energy, so counts and shares are approximate.", "A shell's centre is the mean energy of the middle 80% of its filled states, over all its element's atoms, and its marks are the means around their 10% and 90% points. Its count includes its share of the bonds, so a formally empty shell has one too.", "Energies are from the Fermi level, and states are counted down to −12 eV, or −17 for Zr 4d, Si 3p and C 2p. A shell may have gaps between its marks, so its centre is a mean and needn't be a level. Weight in a distant band can pull a mark far out, and the centre too.", "Densities of states are of both spins, and are converged to about 5%, except beside narrow peaks and in dips. Those at the Fermi level are averaged over about 0.1 eV, so beside a steep edge they take in its tail.", "The rest of the states lies in shells that aren't named, such as most elements' outer s, or in no orbital, as between the atoms. Most metals' empty p shells aren't projected on, so their neighbours' counts and shares take in part of that weight.", "The empty d shell of Ca is projected on for the shares, and not for the counts.", "The d shell of Ca is wide enough to take in part of the neighbours' states, so its weight at the Fermi level can be too high.", "The remaining notes are on the crystal's structure and ground state.", "r²SCAN puts the magnetic metals Cr, Fe and Co too low in energy beside many of their compounds, so one that has been made can seem unstable, most of all where that element is among its competing phases.", "r²SCAN can give a metal moments that are too large, or that the real one lacks, and can choose the wrong order."], "caution": "The crystal's structure or ground state is in some doubt; see the notes after the results.", "structure": {"cell": {"a": 10.487, "b": 3.84, "c": 6.652, "beta": 129.39}, "sites": [["Ca", "2a", 0, 0, 0], ["Zr", "2a", 0.1223, 0, 0.5846], ["Fe", "2a", 0.3627, 0, 0.1974], ["Fe", "2a", 0.7698, 0, 0.3972], ["Si", "2a", 0.41, 0, 0.5872], ["Si", "2a", 0.7168, 0, -0.0062], ["C", "2a", 0.5745, 0, 0.3275]], "relaxed_in": "r²SCAN", "starting_structure": "a calculated one from the Open Quantum Materials Database"}, "values": {"filled_shells": {"Zr 4d": {"electrons_per_atom": 3.0, "centre_eV": -2.65, "lower_mark_eV": null, "upper_mark_eV": -0.5}, "Fe 3d": {"electrons_per_atom": 6.9, "centre_eV": -2.4, "lower_mark_eV": -4.6, "upper_mark_eV": -0.7}, "Si 3p": {"electrons_per_atom": 3.2, "centre_eV": -3.28, "lower_mark_eV": -5.9, "upper_mark_eV": -1.2}, "C 2p": {"electrons_per_atom": 3.4, "centre_eV": -3.87, "lower_mark_eV": -5.2, "upper_mark_eV": -1.6}}, "states_at_the_fermi_level_per_eV_per_atom": 0.37, "mean_states_per_eV_per_atom_in_ranges_from_the_fermi_level": {"−1.5 to 0 eV": 0.68, "−0.3 to 0 eV": 0.43, "0 to 0.3 eV": 0.38, "0 to 1.5 eV": 0.52}, "shares_at_the_fermi_level_percent": {"Fe 3d": 49, "Zr 4d": 20, "Si 3p": 11, "Ca 3d": 9, "C 2p": 4, "the rest": 8}, "states_at_the_fermi_level_per_eV_per_atom_of_its_element": {"Ca 3d": 0.22, "Zr 4d": 0.5, "Fe 3d": 0.63, "Si 3p": 0.14, "C 2p": 0.098}}, "ground_state": {"method": "r²SCAN", "program": "our DFT code", "energy_above_hull_meV_per_atom": 128, "magnetic_order": "antiferromagnetic"}, "notes_on_the_results": {"notes": ["Part of Zr 4d lies far down, among the s bands, which pull its lower mark down to −7.4 eV, so that isn't given as a value.", "Within 1.5 eV of the Fermi level the density of states, per eV and atom and averaged over about 0.1 eV, is highest (0.97) at −1.20 eV. Within 1.5 eV of the Fermi level it is lowest (0.34) at +0.05 eV.", "The remaining notes are on the crystal's structure and ground state.", "In its magnetic order, a distortion shifts atoms by up to 0.01 Å, which is averaged out in the structure that is given."]}, "run_times": {"this_property": ["Our DFT code, r²SCAN single point with density of states, 2 runs (14 atoms, 245 k-points, 1,690-point k-mesh for the density of states, spin-polarised): 6.6 min each on 16 vCPUs (AMD EPYC).", "Of these, the runs added for the analysis of the shells (methods run: r²SCAN) used 1.8 vCPU-hours.", "Of these, the runs added for the analysis of the Fermi level (methods run: r²SCAN) used 1.8 vCPU-hours.", "A calculation may also rest on runs that weren't added for it."]}}